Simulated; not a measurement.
{"formula": "Pd3AuZn6", "space_group": "P2_1/m", "property": "orbital make-up of the electronic states", "method": {"name": "r²SCAN, with Löwdin's projections of the states", "program": "our DFT code", "known_error": "In our tests on 61 crystals, our DFT code and VASP agreed within 0.05 eV on a centre and 1 point on a share nine times in ten, but another choice of orbitals often changes a share by 10 to 60% of itself, and typically moves a centre by 0.1 eV, or by 0.3 for an early metal's d and 0.7 for a metal's p."}, "notes": ["Our DFT code projects the states on free atoms' orbitals, made orthogonal by Löwdin's method, and our own script averages over energy, so counts and shares are approximate.", "A shell's centre is the mean energy of the middle 80% of its filled states, over all its element's atoms, and its marks are the means around their 10% and 90% points. Its count includes its share of the bonds, so a formally empty shell has one too.", "In our tests against measurement (in arXiv:1505.05245 and arXiv:2007.11150), r²SCAN put the d states of Zn and Cd 1.6 to 3.2 eV too high.", "Energies are from the Fermi level, and states are counted down to −12 eV, or −17 for Zn 3d. A shell may have gaps between its marks, so its centre is a mean and needn't be a level. Weight in a distant band can pull a mark far out, and the centre too.", "Densities of states are of both spins, and are converged to about 5%, except beside narrow peaks and in dips. Those at the Fermi level are averaged over about 0.1 eV, so beside a steep edge they take in its tail.", "These states are calculated without spin–orbit coupling, which would split Au 5d."], "caution": "Some of these results are doubtful; see the notes after them.", "structure": {"cell": {"a": 7.255, "b": 4.442, "c": 9.56, "beta": 111.41}, "sites": [["Pd", "2e", 0.0802, 0.25, 0.2156], ["Pd", "2e", 0.2988, 0.25, 0.0188], ["Pd", "2e", 0.6705, 0.25, 0.6287], ["Au", "2e", 0.8767, 0.25, 0.4231], ["Zn", "2e", 0.0766, 0.25, 0.7274], ["Zn", "2e", 0.2859, 0.25, 0.5134], ["Zn", "2e", 0.4799, 0.25, 0.32], ["Zn", "2e", 0.4984, 0.25, 0.8313], ["Zn", "2e", 0.6922, 0.25, 0.128], ["Zn", "2e", 0.8916, 0.25, 0.9255]], "relaxed_in": "r²SCAN", "starting_structure": "a calculated one from the Alexandria database"}, "values": {"filled_shells": {"Pd 4d": {"electrons_per_atom": 9.6, "centre_eV": -3.35, "lower_mark_eV": -5.5, "upper_mark_eV": -2.0}, "Au 5d": {"electrons_per_atom": 9.8, "centre_eV": -5.26, "lower_mark_eV": -7.3, "upper_mark_eV": -3.4}, "Zn 3d": {"electrons_per_atom": 10.0, "centre_eV": -7.69, "lower_mark_eV": -8.2, "upper_mark_eV": -6.9}}, "states_at_the_fermi_level_per_eV_per_atom": 0.3, "mean_states_per_eV_per_atom_in_ranges_from_the_fermi_level": {"−1.5 to 0 eV": 0.31, "−0.3 to 0 eV": 0.31, "0 to 0.3 eV": 0.28, "0 to 1.5 eV": 0.26}, "shares_at_the_fermi_level_percent": {"Pd 4d": 20, "Au 5d": 3, "Zn 3d": 1, "the rest": 76}, "states_at_the_fermi_level_per_eV_per_atom_of_its_element": {"Pd 4d": 0.2, "Au 5d": 0.08, "Zn 3d": 0.006}}, "ground_state": {"method": "r²SCAN", "program": "our DFT code", "energy_above_hull_meV_per_atom": 27, "magnetic_order": "none"}, "notes_on_the_results": {"notes": ["Within 1.5 eV of the Fermi level the density of states, per eV and atom and averaged over about 0.1 eV, is highest (0.36) at the lower end of that range. Within 1.5 eV of the Fermi level it is lowest (0.24) at +1.30 eV.", "The rest of the states lies in shells that aren't named, such as most elements' outer s, or in no orbital, as between the atoms. At the Fermi level it is so large that the named shells are a poor description. Most metals' empty p shells aren't projected on, so their neighbours' counts and shares take in part of that weight."]}, "run_times": {"this_property": ["Our DFT code, r²SCAN single point with density of states (20 atoms, 192 k-points, 1,200-point k-mesh for the density of states): 62 s on 16 vCPUs (AMD EPYC)."]}}